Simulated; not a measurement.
{"formula": "SrRhZn3", "space_group": "C2/m", "property": "electric field gradients and quadrupole couplings", "method": {"name": "r²SCAN", "program": "dft", "known_error": "In our tests on 74 crystals, 83 quadrupole couplings of various elements lay typically 10% from the measured ones, and within 25% four times in five, though small ones can be far off."}, "notes": ["The gradients are for atoms at rest. Vzz is the tensor's principal value of largest size. A coupling is the size of eQVzz/h, for the isotope's tabulated quadrupole moment Q (Stone, IAEA, INDC(NDS)-0833, 2021). A site's number counts its element's sites in the structure's order."], "caution": "Some of these results are doubtful; see the notes after them.", "structure": {"cell": {"a": 10.996, "b": 4.334, "c": 9.187, "beta": 110.47}, "sites": [["Sr", "4i", 0.3512, 0, 0.2229], ["Rh", "4i", 0.0995, 0, 0.3004], ["Zn", "2a", 0, 0, 0], ["Zn", "2c", 0, 0, 0.5], ["Zn", "4i", 0.2968, 0, 0.5664], ["Zn", "4i", 0.403, 0, 0.8616]], "relaxed_in": "r²SCAN", "starting_structure": "a calculated one from the Open Quantum Materials Database"}, "values": {"sites": {"Sr": {"Vzz_1e21_V_per_m2": -7.95, "asymmetry": 0.55, "isotope": "87Sr", "quadrupole_coupling_size_MHz": 58.6, "highest_NQR_line_MHz": 9.53}, "Rh": {"Vzz_1e21_V_per_m2": 7.07, "asymmetry": 0.31}, "Zn1": {"Vzz_1e21_V_per_m2": -8.1, "asymmetry": 0.99, "isotope": "67Zn", "quadrupole_coupling_size_MHz": 23.9, "highest_NQR_line_MHz": 6.34}, "Zn2": {"Vzz_1e21_V_per_m2": -11.9, "asymmetry": 0.03, "Vzz_axis": "towards a neighbouring Rh", "isotope": "67Zn", "quadrupole_coupling_size_MHz": 35.1, "highest_NQR_line_MHz": 10.5}, "Zn3": {"Vzz_1e21_V_per_m2": 9.54, "asymmetry": 0.05, "Vzz_axis": "at 89° to its shortest bond (to Zn)", "isotope": "67Zn", "quadrupole_coupling_size_MHz": 28.1, "highest_NQR_line_MHz": 8.44}, "Zn4": {"Vzz_1e21_V_per_m2": 8.06, "asymmetry": 0.51, "Vzz_axis": "at 78° to its shortest bond (to Zn)", "isotope": "67Zn", "quadrupole_coupling_size_MHz": 23.8, "highest_NQR_line_MHz": 6.81}}}, "ground_state": {"method": "r²SCAN", "program": "dft", "energy_above_hull_meV_per_atom": 7, "magnetic_order": "none"}, "notes_on_the_results": {"notes": ["At Sr and Rh, a coarser mesh of k-points may change the gradient by up to a quarter, or by 0.04 × 10²¹ V/m² where it is small.", "Where the asymmetry is near 1, Vzz's sign and axis say little."]}, "run_times": {"this_property": ["r²SCAN single point with electric field gradients, 2 runs (10 atoms): 28 s (960 k-points) and 52 s (2,100 k-points) on 16 vCPUs."]}}